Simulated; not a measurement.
{"formula": "Ba5V5O14", "space_group": "C2/m", "property": "vacancy", "of": {"defect": "V vacancy", "charge": 0}, "method": {"name": "r²SCAN+U (U = 1 eV on V) supercell, relaxed in a fixed cell", "program": "dft"}, "notes": ["Only the neutral defect was calculated, though in a crystal with a gap a charged one may cost less.", "An element's sites are numbered in the order in which the structure lists them.", "The remaining notes are on the crystal's structure and ground state.", "In our tests on oxides, the gap in r²SCAN with a U missed measured ones by 0.5 eV on average, and was about as often too wide as too narrow.", "r²SCAN+U can choose the wrong magnetic order, or give one to a crystal that really has none.", "With a U, an order of the d orbitals can distort a crystal far more than it really does."], "caution": "The crystal's structure or ground state is in some doubt; see the notes after the results.", "structure": {"cell": {"a": 10.06, "b": 5.773, "c": 12.056, "beta": 90.17}, "sites": [["Ba", "2a", 0, 0, 0], ["Ba", "4i", 0.3331, 0, 0.5701], ["Ba", "4i", 0.3337, 0, 0.2395], ["V", "2c", 0, 0, 0.5], ["V", "4i", 0.0019, 0, 0.2873], ["V", "4i", 0.3324, 0, 0.8689], ["O", "4i", 0.1545, 0, 0.3963], ["O", "4i", 0.1696, 0, 0.816], ["O", "4i", 0.3332, 0, 0.0091], ["O", "8j", 0.0761, 0.2268, 0.6016], ["O", "8j", 0.0861, 0.2554, 0.1839]], "relaxed_in": "r²SCAN+U (U = 1 eV on V)", "starting_structure": "a calculated one from the Materials Project"}, "values": {"formation_energy_with_its_atom_put_in_its_element_eV": null, "element_as": null, "change_of_net_moment_muB": null}, "ground_state": {"method": "r²SCAN+U", "program": "dft", "energy_above_hull_meV_per_atom": 3, "magnetic_order": "ferromagnetic", "kind_of_order_is_decided_in_this_method": false}, "notes_on_the_results": {"notes": ["Its energy isn't settled. It changes the moments of atoms over 5.8 Å away by up to 0.4 μB, so the supercell has left the crystal's magnetic state. In a supercell of 72 atoms that repeats every 10.0 Å, the calculation gave 1.07 eV for the vacancy on V2, against V's fitted energy. Relaxed again without the vacancy, the supercell stays 0.06 eV above the undistorted crystal, so the vacancy is set against the undistorted one, with only 0.05 eV taken off for that. The cell's net moment changed by −5.00 μB. A lone vacancy's energy in this crystal may be very different, so nothing here counts as a value. A learned potential (PET-OMat) finds the crystal itself ready to distort, which may be its own error, so DFT started from the undistorted crystal. There was no general search for other minima, and one may be lower. Three further starting structures for DFT, on one of the sites, had a new bond or two between the vacancy's anions. Those gave no clearly lower form.", "The remaining notes are on the crystal's structure and ground state.", "The crystal's structure is within 0.1 Å of space group P-3m1.", "The crystal's relaxation began in space group P-3m1 with 24 atoms in the primitive cell, and didn't keep that symmetry.", "The lowest calculated mixture of competing phases rests on the fitted energy of V, with which that metal's compounds are usually off by 0.1 eV for each of its atoms, and seldom by over 0.3. Alloys and other metal-rich compounds of V are left out in r²SCAN+U, and one of them might lower the mixture.", "The magnetic order is undecided, since the lowest states are too close to rank with confidence."]}, "run_times": {"this_property": ["The learned potential PET-OMat, relaxations of a supercell with a vacancy (71 atoms, 3 defect positions): 75 s on 16 vCPUs (Intel Xeon).", "r²SCAN+U relaxation in a fixed cell, 21 runs (12 k-points, spin-polarised): from 2.7 min (71 atoms, 10 steps) to 15 min (71 atoms, 25 steps) on 16 vCPUs, summing to 2.7 h.", "r²SCAN+U single point, 4 runs (spin-polarised): from 12 s (24 atoms, 36 k-points) to 5.0 min (72 atoms, 45 k-points) on 16 vCPUs, summing to 11 min.", "Together these used 46 vCPU-hours.", "Its runs, timed or not, include those on the perfect crystal, but not any shared ones behind its element's energy."]}}